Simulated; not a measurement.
{"formula": "C15H15NO4", "space_group": "P-1", "property": "orbital make-up of the electronic states", "method": {"name": "r²SCAN+rVV10, with Löwdin's projections of the states", "program": "our DFT code", "known_error": "In our tests on 61 crystals, our DFT code and VASP agreed within 0.05 eV on a centre and 1 point on a share nine times in ten, but another choice of orbitals often changes a share by 10 to 60% of itself, and typically moves a centre by 0.1 eV, or by 0.3 for an early metal's d and 0.7 for a metal's p."}, "notes": ["Our DFT code projects the states on free atoms' orbitals, made orthogonal by Löwdin's method, and our own script averages over energy, so counts and shares are approximate.", "A shell's centre is the mean energy of the middle 80% of its filled states, over all its element's atoms, and its marks are the means around their 10% and 90% points. Its count includes its share of the bonds, so a formally empty shell has one too.", "What a shell has below the lowest energy that is counted, as in the 2s bands of N, O and F, is left out, so its count can be short.", "Energies are from the valence-band top, and states are counted down to −12 eV. A shell may have gaps between its marks, so its centre is a mean and needn't be a level. Weight in a distant band can pull a mark far out, and the centre too.", "The shares of the highest filled and the lowest empty state are means over any states that are degenerate with them. Those within 0.3 eV can differ, since a flatter band nearby can outweigh that state.", "The rest of the states lies in shells that aren't named, such as most elements' outer s, or in no orbital, as between the atoms."], "caution": "The crystal's structure or ground state is in some doubt; see the notes after the results.", "values": {"filled_shells": {"C 2p": {"electrons_per_atom": 2.7, "centre_eV": -5.23, "lower_mark_eV": -9.1, "upper_mark_eV": -1.4}, "H 1s": {"electrons_per_atom": 0.6, "centre_eV": -5.95, "lower_mark_eV": -9.8, "upper_mark_eV": -3.7}, "O 2p": {"electrons_per_atom": 4.6, "centre_eV": -4.56, "lower_mark_eV": -8.7, "upper_mark_eV": -1.2}, "N 2p": {"electrons_per_atom": 3.5, "centre_eV": -4.21, "lower_mark_eV": -9.6, "upper_mark_eV": -1.2}}, "shares_within_0.3_eV_of_the_valence_band_top_percent": {"C 2p": 74, "O 2p": 24, "the rest": 1}, "shares_within_0.3_eV_of_the_conduction_band_bottom_percent": {"C 2p": 69, "O 2p": 17, "N 2p": 7, "H 1s": 4, "the rest": 3}, "shares_of_the_highest_filled_state_percent": {"C 2p": 74, "O 2p": 24, "the rest": 1}, "shares_of_the_lowest_empty_state_percent": {"C 2p": 76, "O 2p": 15, "H 1s": 5, "the rest": 5}}, "structure": {"cell": {"a": 7.039, "b": 7.683, "c": 11.949, "alpha": 101.95, "beta": 89.43, "gamma": 97.59}, "sites": [["C", "2i", 0.0338, 0.3498, 0.0979], ["C", "2i", 0.0632, 0.3739, 0.2237], ["C", "2i", 0.1543, 0.5506, 0.2904], ["C", "2i", 0.1779, 0.5743, 0.4089], ["C", "2i", 0.1914, 0.1409, 0.6781], ["C", "2i", 0.2334, 0.1718, 0.7954], ["C", "2i", 0.2492, 0.2757, 0.6189], ["C", "2i", 0.2552, 0.7409, 0.4709], ["C", "2i", 0.2871, 0.8389, 0.2933], ["C", "2i", 0.3096, 0.9433, 0.1034], ["C", "2i", 0.3103, 0.8763, 0.4119], ["C", "2i", 0.3307, 0.3357, 0.8516], ["C", "2i", 0.3518, 0.9821, 0.2284], ["C", "2i", 0.3462, 0.4404, 0.6734], ["C", "2i", 0.3862, 0.4697, 0.7906], ["H", "2i", 0.0782, 0.2224, 0.0545], ["H", "2i", 0.12, 0.6579, 0.9186], ["H", "2i", 0.1132, 0.0139, 0.6354], ["H", "2i", 0.1156, 0.9361, 0.8078], ["H", "2i", 0.1337, 0.4624, 0.4494], ["H", "2i", 0.1094, 0.4604, 0.0649], ["H", "2i", 0.1544, 0.9142, 0.0894], ["H", "2i", 0.218, 0.2513, 0.5277], ["H", "2i", 0.273, 0.7655, 0.5631], ["H", "2i", 0.3669, 0.0554, 0.0653], ["H", "2i", 0.3655, 0.3588, 0.9422], ["H", "2i", 0.3703, 1.0097, 0.4551], ["H", "2i", 0.3677, 0.8216, 0.0616], ["H", "2i", 0.3941, 0.5441, 0.6264], ["H", "2i", 0.4939, 0.2866, 0.2017], ["O", "2i", 0.011, 0.252, 0.2743], ["O", "2i", 0.1834, 0.0449, 0.8577], ["O", "2i", 0.4346, 0.1269, 0.2802], ["O", "2i", 0.4806, 0.6266, 0.8492], ["N", "2i", 0.2084, 0.68, 0.2332]], "relaxed_in": "r²SCAN+rVV10", "starting_structure": "a measured one from the Crystallography Open Database"}, "ground_state": {"method": "r²SCAN+rVV10", "program": "our DFT code", "energy_above_hull_meV_per_atom": 198, "magnetic_order": "none"}, "notes_on_the_results": {"notes": ["The remaining notes are on the crystal's structure and ground state.", "Its volume ends 9% smaller than in the measured structure from which it began. The calculation leaves out thermal and zero-point expansion.", "In our tests on crystals of molecules, so narrow a gap in r²SCAN+rVV10 was typically 25 to 40% narrower than HSE06's, which may itself be too narrow."]}, "run_times": {"this_property": ["Our DFT code, r²SCAN+rVV10 single point with density of states (70 atoms, 48 k-points, 320-point k-mesh for the density of states): 90 s on 16 vCPUs (AMD EPYC)."]}}